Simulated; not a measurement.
{"subject": "Diffusion of one Mo adatom on monolayer h-BN", "series": ["Adatoms on monolayer h-BN, in which the adatom changes", "Mo adatoms on free-standing monolayers, in which the monolayer changes"], "substrate": "The cell has B₂₅N₂₅ and one adatom, in 12.50 × 12.50 Å at 60°, and is 15.5 Å high. The sheet is free-standing, with no atom held, and its unstrained r²SCAN+rVV10 lattice constant is 2.499 Å. The clean slab was relaxed in each semilocal method, also from one random shake, which found nothing lower by over 0.02 eV.", "method": {"r²SCAN+rVV10": "Plane-wave PAW in the DFT code, with a cutoff of 510 eV (the middle of a smooth one), 2 × 2 k-points centred on Γ, Gaussian smearing of 0.01 eV extrapolated to zero, and a dipole correction. Spin is collinear, with a free moment. Each site and saddle is converged to 0.03 eV/Å on DFT's own forces, and each saddle's DFT curvature along its path is negative or nearly zero, unless a doubt says otherwise. Forces had an SCF tolerance of 1e-6 eV an atom, which is looser than the default. Each energy had the default, and the program's search for lower electronic states.", "rev-vdW-DF2": "Converged in the same way at its own lattice constant (+0.4%), with a cutoff of 510 eV. r²SCAN+rVV10's points didn't give its barriers, so it had a search of its own, from those paths.", "PBEsol": "Converged in the same way at its own lattice constant (+0.2%), with a cutoff of 510 eV. r²SCAN+rVV10's points didn't give its barriers, so it had a search of its own, from those paths.", "HSE06+D3(BJ)": "Single points on r²SCAN+rVV10's structures, at 510 eV, with the search for lower electronic states. D3 has its published weights, under which its coefficients can jump along a path, so the barriers are HSE06's without it. Only each route's highest saddle was repeated.", "search": "The learned potential PET-MAD-S v1.6.0 and then PET-OMat-S v1.0.0, corrected to this case's 38 r²SCAN+rVV10 points, proposed the structures. From 6 unlike places it found 4 sites and traced 4 paths between sites. Exchange with the surface's atoms isn't covered. Every energy here is DFT's, but which sites a saddle joins, and the stability of each point in other directions, rest on that corrected potential.", "left_out": "The energies have no zero-point or thermal part, and no spin–orbit coupling. The cell is neutral, and the surface has no defects but those named."}, "known_errors": ["Against 87 measured barriers on flat faces, mostly of metals, r²SCAN+rVV10's median error is 26% (0.08 eV), more often too high than too low, which misses our mark of 20%. Between cases that share an adatom or a substrate and differ by over 0.1 eV, it has the right order in 169 of 186 pairs, with a mean error of 47% of the mean difference. The measurements have errors too, and those of different laboratories sometimes differ severalfold. Only 9 of them aren't on metals (Ge(001), Si(001), TiO2(110), graphene), and there the median error is 31% (0.09 eV), or 26% in PBEsol.", "Against 26 measured adsorption energies of metal atoms, nearly all on metals, r²SCAN+rVV10's median error is 26% (0.53 eV; always guessing the measured median gives 15%), and it binds too strongly in 21. That misses our mark of 10%.", "A harder search from other starts, begun on another potential, was made for 10 random cases of this sort. It changed 1 of 8 barriers by over 0.03 eV (+0.03 eV), and 1 more had a value in only one of the searches. Rearranged structures are only met by chance, and it met one over 0.1 eV below the usual search's lowest in none of those cases. In one its lowest site was 0.4 eV (15%) higher.", "In 5 random cases on sheets, a wider cell changed barriers by a mean of 0.01 eV (2% of their mean size) and at most 0.02 eV, and adsorption energies by a mean of 0.03 eV (1% of their mean size) and at most 0.08 eV. In 1 case the larger cell gave no barrier."], "meanings": "An adsorption energy is from the clean slab and the free atom, and is negative where the atom binds. A barrier for hopping is the highest saddle on the lowest route that was found from the adatom's lowest site to a copy of it, less that site's energy. A structure counts as rearranged, and not as a site, if an atom of the slab has left its place, or if the adatom lies over 2 Å below where it would touch the slab from above (by covalent radii).", "doubts": ["Some of these results are doubtful; see the notes after them."], "energies_eV": {"barrier for hopping, in the easiest direction": {"r²SCAN+rVV10": 0.002, "rev-vdW-DF2": 0.001, "PBEsol": 0.002, "HSE06": 0.002}, "adsorption energy": {"r²SCAN+rVV10": -0.247, "rev-vdW-DF2": -0.257, "PBEsol": -0.154, "HSE06+D3(BJ)": -0.375}}, "agreement_between_methods": ["The barrier for hopping spans 0.001 eV among these 4 methods.", "The adsorption energy spans 0.221 eV among these 4 methods, or 86% of their mean size.", "They agree on the sign of each energy that more than one of them gives."], "rates_per_second": {"about": "At 25, 100, 250 and 400 °C, for crossing one copy of that saddle from the site that its barrier counts from, by transition-state theory with no tunnelling or recrossing. The prefactors haven't been checked against measurements, and an error of 0.1 eV in a barrier changes a rate 49-fold at 25 °C and 5.6-fold at 400 °C.", "hopping, in the easiest direction": {"prefactor": "6.2e12, 7.8e12, 1.1e13, 1.4e13 (assumed to be kT/h, so these rates may be tenfold off or more)", "note": "The barrier is under 3 kT from 25 °C in r²SCAN+rVV10, rev-vdW-DF2, PBEsol and HSE06. The motion is then no longer by separate hops, and the rate is only a scale.", "r²SCAN+rVV10": "5.7e12, 7.3e12, 1.0e13, 1.4e13", "rev-vdW-DF2": "6.0e12, 7.5e12, 1.1e13, 1.4e13", "PBEsol": "5.7e12, 7.3e12, 1.0e13, 1.4e13", "HSE06": "5.7e12, 7.3e12, 1.0e13, 1.4e13", "fastest_over_slowest": "1, 1, 1, 1"}}, "routes_in_r²SCAN+rVV10": {"barrier for hopping, in the easiest direction": "Routes of this height span the whole plane. On the corrected potential one of them has 4 moves, of 0.6, 0.9, 0.9 and 0.5 Å, and advances by (2.5, 0.0) Å."}, "sites_and_saddles_in_r²SCAN+rVV10": {"lowest site": {"place": "0.4 Å from the site above N", "nearest_neighbours_A": "1 N at 3.08, 2 B at 3.30, 1 B at 3.57, 2 N at 3.71, 1 B at 3.90", "height_over_the_clean_slab's_outermost_atom_A": 3.03, "most_displaced_atom_of_the_slab": "N, by 0.02 Å", "adatom's_Bader_charge_e": 0.06, "adatom's_Hirshfeld_moment_muB": 5.71, "cell's_moment_muB": 6.0, "highest_filled_and_lowest_empty_level_at_the_sampled_k_points_from_the_vacuum_eV": {"r²SCAN+rVV10": [-4.48, -1.51], "HSE06+D3(BJ)": [-4.56, -1.76]}, "atoms_around_the_adatom_A": "Mo 0.00 0.00 0.00; N -0.38 -0.22 -3.04; B 0.87 -0.95 -3.04; B -0.38 1.23 -3.04; B -1.63 -0.94 -3.04; N 2.12 -0.22 -3.04; N 0.87 1.94 -3.04; B 2.12 1.22 -3.04; N 0.87 -2.39 -3.04; N -1.63 1.94 -3.04; N -2.88 -0.22 -3.03; N -1.63 -2.39 -3.03"}, "saddle of the hop": {"energy_over_the_lowest_site_eV": 0.002, "place": "0.2 Å from a bond's middle", "nearest_neighbours_A": "1 B at 3.07, 1 N at 3.18, 1 N at 3.51, 1 N at 3.52, 1 B at 3.66, 1 B at 3.67", "height_over_the_clean_slab's_outermost_atom_A": 3.02, "most_displaced_atom_of_the_slab": "N, by 0.02 Å", "adatom's_Bader_charge_e": 0.07, "adatom's_Hirshfeld_moment_muB": 5.71, "cell's_moment_muB": 6.0, "highest_filled_and_lowest_empty_level_at_the_sampled_k_points_from_the_vacuum_eV": {"r²SCAN+rVV10": [-4.55, -1.5], "HSE06+D3(BJ)": [-4.57, -1.75]}, "adatom's_rough_share_of_the_motion_along_the_path": 0.95, "atoms_around_the_adatom_A": "Mo 0.00 0.00 0.00; B 0.01 0.53 -3.03; N 0.01 -0.92 -3.04; N -1.24 1.25 -3.04; N 1.27 1.25 -3.03; B -1.24 -1.64 -3.03; B 1.27 -1.64 -3.03; B -2.49 0.53 -3.03; B 2.52 0.53 -3.03; N -2.49 -0.92 -3.03; N 2.51 -0.92 -3.03"}}, "in_the_other_searches": {"rev-vdW-DF2": {"lowest site": {"place": "the site above B", "nearest_neighbours_A": "1 B at 3.00, 1 N at 3.33, 1 N at 3.36, 1 N at 3.37", "size_of_the_adatom's_moment_muB": 5.67}, "saddle of the easiest hop": {"place": "0.4 Å from the site above N", "nearest_neighbours_A": "1 N at 3.04, 1 B at 3.25, 1 B at 3.30, 1 B at 3.53", "size_of_the_adatom's_moment_muB": 5.67}}, "PBEsol": {"lowest site": {"place": "0.3 Å from a bond's middle", "nearest_neighbours_A": "1 N at 2.78, 1 B at 2.93, 1 B at 3.23, 1 B at 3.24", "size_of_the_adatom's_moment_muB": 5.56}, "saddle of the easiest hop": {"place": "0.4 Å from a bond's middle", "nearest_neighbours_A": "1 B at 2.81, 1 N at 3.02", "size_of_the_adatom's_moment_muB": 5.58}}}, "clean_surface": {"band_edges_on_a_Γ_centred_3x3_mesh_from_the_vacuum_eV": {"r²SCAN+rVV10": [-6.04, -0.84], "HSE06+D3(BJ)": [-6.57, -0.9]}, "the_same_at_the_k_points_of_the_adatom's_runs,_which_can_miss_the_edges": {"r²SCAN+rVV10": [-6.23, -0.84], "HSE06+D3(BJ)": [-6.77, -0.9]}}, "free_atom": {"moment_muB": {"r²SCAN+rVV10": 6.0, "rev-vdW-DF2": 6.0, "PBEsol": 6.0, "HSE06+D3(BJ)": 6.0}}, "notes_on_the_results": {"doubts": ["A barrier this small isn't resolved, and says only that the surface is flat to within about 0.01 eV.", "The search in PBEsol ended with a site or path that DFT hadn't converged and that might change a barrier."]}, "run_times": ["r²SCAN+rVV10 scan of a sheet's lattice constant in the DFT code (2 atoms): 7 s on 8 vCPUs (AMD EPYC).", "r²SCAN+rVV10 relaxation of a clean slab (50 atoms): 38 s on 16 vCPUs (AMD EPYC).", "search for sites and paths on the learned potential PET-MAD-S v1.6.0 (51 atoms): 81 s on 8 vCPUs (AMD EPYC).", "r²SCAN+rVV10 single points that steer the search in the DFT code, 7 runs (51 atoms): 45 to 266 s each on 16 vCPUs (AMD EPYC, AMD EPYC 9755, Intel Xeon, Intel Xeon 6975P-C).", "search for sites and paths on the learned potential PET-OMat-S v1.0.0, corrected to the DFT points so far, 12 runs (51 atoms): 75 to 204 s each on 8 vCPUs (AMD EPYC, Intel Xeon).", "r²SCAN+rVV10 points that settle a minimum, and its search for lower states, in the DFT code, 4 runs (51 atoms): 90 to 305 s each on 16 vCPUs (AMD EPYC, Intel Xeon).", "r²SCAN+rVV10 points that settle a saddle, and its search for lower states, in the DFT code, 3 runs (51 atoms): 139 to 454 s each on 16 vCPUs (AMD EPYC, Intel Xeon).", "r²SCAN+rVV10 single point of a clean slab, with the search for lower states, in the DFT code (50 atoms): 35 s on 16 vCPUs (AMD EPYC).", "r²SCAN+rVV10 states of a free atom in the DFT code (1 atoms): 32 s on 8 vCPUs (AMD EPYC).", "r²SCAN+rVV10 single point of a clean slab, for its band edges, in the DFT code (50 atoms): 6 s on one H200.", "r²SCAN+rVV10 single points for the adatom's vibrations in the DFT code, 2 runs (51 atoms): 82 to 221 s each on 16 vCPUs (AMD EPYC, Intel Xeon).", "rev-vdW-DF2 scan of a sheet's lattice constant in the DFT code (2 atoms): 8 s on 8 vCPUs (AMD EPYC).", "rev-vdW-DF2 relaxation of a clean slab, 2 runs (50 atoms): 7 to 60 s each on 16 vCPUs (AMD EPYC).", "rev-vdW-DF2 single point of a clean slab, with the search for lower states, in the DFT code (50 atoms): 23 s on 16 vCPUs (AMD EPYC).", "rev-vdW-DF2 states of a free atom in the DFT code (1 atoms): 24 s on 8 vCPUs (AMD EPYC).", "rev-vdW-DF2 points that settle a minimum, and its search for lower states, in the DFT code, 3 runs (51 atoms): 178 to 258 s each on 16 vCPUs (Intel Xeon, Intel Xeon Platinum 8375C).", "rev-vdW-DF2 points that settle a saddle, and its search for lower states, in the DFT code, 2 runs (51 atoms): 204 to 286 s each on 16 vCPUs (AMD EPYC 9755).", "rev-vdW-DF2 single points that steer the search in the DFT code (51 atoms): 34 s on 16 vCPUs (Intel Xeon 6975P-C).", "PBEsol scan of a sheet's lattice constant in the DFT code (2 atoms): 7 s on 8 vCPUs (AMD EPYC).", "PBEsol relaxation of a clean slab, 2 runs (50 atoms): 7 to 28 s each on 16 vCPUs (AMD EPYC).", "PBEsol single point of a clean slab, with the search for lower states, in the DFT code (50 atoms): 20 s on 16 vCPUs (AMD EPYC).", "PBEsol states of a free atom in the DFT code (1 atoms): 13 s on 8 vCPUs (AMD EPYC).", "PBEsol points that settle a minimum, and its search for lower states, in the DFT code, 3 runs (51 atoms): 102 to 123 s each on 16 vCPUs (AMD EPYC, Intel Xeon Platinum 8488C).", "PBEsol points that settle a saddle, and its search for lower states, in the DFT code, 5 runs (51 atoms): 166 to 268 s each on 16 vCPUs (AMD EPYC 9755, Intel Xeon, Intel Xeon 6975P-C, Intel Xeon Platinum 8375C).", "PBEsol single points that steer the search in the DFT code (51 atoms): 21 s on 16 vCPUs (AMD EPYC).", "HSE06+D3(BJ) single point of a clean slab, with the search for lower states, in the DFT code (50 atoms): 27 s on one H200.", "HSE06+D3(BJ) states of a free atom in the DFT code (1 atoms): 25 s on 8 vCPUs (AMD EPYC).", "HSE06+D3(BJ) single point of a clean slab, for its band edges, in the DFT code (50 atoms): 14 s on one H200.", "HSE06+D3(BJ) single points, with the search for lower states, in the DFT code (51 atoms): 570 s on 32 vCPUs (AMD EPYC 9755)."]}